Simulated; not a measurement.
{"formula": "RbInO", "space_group": "C2/m", "property": "effective masses", "method": {"name": "r²SCAN+rVV10 without spin–orbit coupling or phonons, as the bare bands' conductivity masses, averaged over each edge's carriers at 300 K", "program": "The DFT code and BoltzTraP2 26.3.1", "known_error": "In our tests against HSE06 with spin–orbit coupling, r²SCAN's mean masses were 8% off for the electrons of 12 semiconductors and 13% off for the holes of nine, which were mostly too light."}, "notes": ["A carrier's mass is the harmonic mean over directions.", "The distance to the next band is the least at one k-point, among the states within 0.1 eV of the edge.", "Coordinates of k are in the reciprocal axes of the conventional cell.", "The remaining notes are on the crystal's structure and ground state.", "The gap of an oxide of Zn, Cd, In or tetravalent Sn in r²SCAN+rVV10 is often half the real one."], "values": {"electron_mass_mₑ": 0.44, "electron_masses_by_direction_mₑ": {"at 12° from [10−1]": 0.36, "at 29° from [101]": 0.45, "along b": 0.57}, "electron_density_of_states_mass_mₑ": 0.7, "effective_density_of_conduction_states_at_300_K_per_cm3": 1.5e+19, "conduction_bottom_at": "near k = (0.75, 0, 0.39)", "distance_to_the_next_conduction_band_eV": 1.35, "hole_mass_mₑ": 0.93, "hole_masses_by_direction_mₑ": {"along b": 0.6, "at 5° from the normal to the ab plane": 0.85, "at 5° from a": 2.5}, "hole_density_of_states_mass_mₑ": 1.8, "effective_density_of_valence_states_at_300_K_per_cm3": 6.2e+19, "valence_top_at": "near k = (0, 0.45, 0)", "distance_to_the_next_valence_band_eV": 0.75}, "structure": {"cell": {"a": 13.626, "b": 3.505, "c": 6.39, "beta": 106.61}, "sites": [["Rb", "4i", 0.117, 0, 0.339], ["In", "4i", 0.3494, 0, 0.1455], ["O", "4i", 0.249, 0, 0.8063]], "relaxed_in": "r²SCAN+rVV10", "starting_structure": "a calculated one, made by putting other elements into a structure from the Materials Project or the Crystallography Open Database and relaxing it with the learned potential PET-OMat"}, "ground_state": {"method": "r²SCAN+rVV10", "program": "dft", "energy_above_hull_meV_per_atom": 19, "magnetic_order": "none"}, "run_times": {"this_property": ["r²SCAN+rVV10 single point with band energies, 2 runs (6 atoms, 160 k-points): 8 s (bands at 1 k-point) and 12 s (bands at 121 k-points) on 4 vCPUs (Intel Xeon).", "r²SCAN+rVV10 single point with band energies, 4 runs (6 atoms, 160 k-points): from 4 s (bands at 254 k-points) to 9 s (bands at 320 k-points) on 16 vCPUs, summing to 24 s.", "BoltzTraP2, band interpolation and Boltzmann transport (6 atoms, 2 bands, 614 irreducible k-points): 9 s on 4 vCPUs (AMD EPYC).", "Together these used 8.3 vCPU-minutes."]}}